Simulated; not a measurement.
{"formula": "Rb3DySc2Te6", "space_group": "C2/m", "property": "refractive index and optical absorption", "method": {"name": "r²SCAN+rVV10 by independent particles, moved to HSE06's gap, without excitons, local fields, phonons or spin–orbit coupling", "program": "our DFT code", "known_error": "We have no test with 4f electrons held in the core, and in our tests on 54 other crystals with direct gaps over 1.2 eV, it missed the refractive index measured below the gap by 3% on average."}, "notes": ["If p, d or f levels of Te form a band edge, spin–orbit coupling mixes them, which can shrink the spread between polarisations. The 4f electrons of Dy are held in the core, so every transition from or to them is missing, and the real crystal can absorb light below these onsets.", "Spin–orbit coupling, which is left out, may lower the onsets.", "The onsets share the error of HSE06's gap. In our tests on six semiconductors with 4f electrons in the core, HSE06's gap was narrower than the measured one, mostly an edge of absorption, by 0.35 eV on average and by up to 0.6.", "The remaining notes are on the crystal's structure and ground state.", "Dy is calculated as trivalent, with its 4f electrons held in the core, so their moment and levels are left out. Its PAW file is pslibrary's, regenerated with an added f projector that was set by agreement with VASP.", "The ground state leaves out spin–orbit coupling, which may narrow its gap.", "The gap in r²SCAN+rVV10 is typically 20 to 30% too narrow, by our tests."], "values": {"refractive_index_at_long_wavelengths": 2.55, "electronic_permittivity": 6.5, "refractive_index_at_589_nm": 2.94, "refractive_index_at_589_nm_by_polarisation": {"perpendicular to the ab plane": 2.65, "along b": 3.07, "along a": 3.07}, "birefringence_at_long_wavelengths": 0.199, "birefringence_at_589_nm": 0.426, "abbe_number": null, "onset_of_direct_absorption_at_1_per_μm_eV": 2.42, "onset_above_band_gap_eV": 0.72, "onset_of_direct_absorption_at_10_per_μm_eV": 2.54, "direct_absorption_at_589_nm_per_μm": 0, "efficiency_of_an_ideal_solar_cell_0.5_μm_thick_by_direct_absorption_percent": 9.1}, "structure": {"cell": {"a": 7.555, "b": 13.083, "c": 8.775, "beta": 106.69}, "sites": [["Rb", "2a", 0, 0, 0], ["Rb", "4g", 0, 0.3372, 0], ["Dy", "2d", 0, 0.5, 0.5], ["Sc", "4h", 0, 0.1672, 0.5], ["Te", "4i", 0.2203, 0, 0.6936], ["Te", "8j", 0.2373, 0.3279, 0.6953]], "relaxed_in": "r²SCAN+rVV10", "starting_structure": "a calculated one from the Alexandria database"}, "ground_state": {"method": "r²SCAN+rVV10", "program": "our DFT code", "energy_above_hull_meV_per_atom": 4, "magnetic_order_without_4f_moments": "none"}, "notes_on_the_results": {"notes": ["Every transition is moved up by 0.60 eV, which makes the least direct gap 2.42 eV, as in HSE06. The band gap in HSE06 is 1.70 eV, and without phonons nothing is absorbed between the two.", "The transition across r²SCAN+rVV10's least direct gap, at Γ, is allowed: its Kane energy 2|p|²/m is 2.03 eV, as a mean over polarisations. Several states lie at each end, and the Kane energy is summed over those at one end.", "Some polarisation reaches 1 per μm at 2.42 eV, and at 2.74 eV all of them do, a spread of 0.33 eV. The first polarisation lies along a and the last perpendicular to the ab plane, 89° apart.", "Up to 9 eV, the mean ε₂, smoothed by 0.1 eV, has peaks of 8.4 at 3.1 eV, 8.0 at 4.5 eV, 6.3 at 5.7 eV and 7.1 at 6.7 eV.", "The mean index rises by 0.6538 from 656 to 486 nm, for an Abbe number of 3.0, which doesn't count, since the crystal absorbs at or near those wavelengths.", "Sunlight (AM1.5G) offers 22.5 mA/cm² above the band gap of 1.70 eV, of which a film 500 nm thick on a mirror, with no reflection at its front, absorbs 7.2 by direct transitions. With only the radiative loss of a perfect absorber with that gap, a film's efficiency would be 9.1%. With so indirect a gap a real film also absorbs with a phonon's help, as silicon does, and could be far more efficient."]}, "run_times": {"this_property": ["Our DFT code, HSE06 single point with band energies (12 atoms, 36 k-points, bands at 5 k-points): 2.6 min on 32 vCPUs (Intel Xeon).", "Our DFT code, r²SCAN+rVV10 single point with independent-particle optics (12 atoms, 45 k-points, 165 bands, k·p interpolation between the k-points): 3.4 min on 4 vCPUs (Intel Xeon).", "Our DFT code, r²SCAN+rVV10 single point with independent-particle optics (12 atoms, 45 k-points, 1 k-point for the optics, 40 empty bands): 75 s on 4 vCPUs (Intel Xeon).", "Together these used 1.7 vCPU-hours."]}}